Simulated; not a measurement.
{"formula": "KCl", "space_group": "Fm-3m", "property": "the elastic constants, and the bulk, shear and Young's moduli", "method": {"name": "small strains, starting from the crystal as relaxed in PBE+D3", "program": "our DFT code", "run_in": "PBE+D3", "as_run": ["Our DFT code strained the relaxed crystal, in PBE+D3."], "in_general": "The cell is strained slightly along each independent direction, its atoms are relaxed, and the elastic constants are read from the stresses, in the ground state's own method and magnetic order. The moduli are Hill's means for a dense polycrystal at 0 K. They say how a perfect crystal gives at first, and nothing of when it yields or breaks. Our DFT code, VASP or ABINIT gives the forces and stresses, and our own scripts fit the constants to them. Outside our DFT code they also relax the atoms, and they correct VASP's stress for its cutoff."}, "notes": ["Our DFT code strained the relaxed crystal, in PBE+D3."], "caution": "Some of these results are doubtful; see the notes after them.", "structure": {"cell": {"a": 6.264}, "sites": [["K", "4a", 0, 0, 0], ["Cl", "4b", 0.5, 0.5, 0.5]], "relaxed_in": "PBE+D3", "starting_structure": "a measured one from the Crystallography Open Database"}, "values": {"bulk_modulus_in_GPa": 19, "shear_modulus_in_GPa": 10, "Young's_modulus_in_GPa": 26}, "notes_on_the_results": {"notes": ["Elastic constants in GPa (atoms relaxed under strains of about 1%): C₁₁ = 46.1, C₁₂ = 5.3, C₄₄ = 6.0.", "A polycrystal, by Hill's mean: bulk modulus 18.9 GPa, shear modulus 10.1 GPa, Young's modulus 25.7 GPa, Poisson's ratio 0.27. The crystal is so anisotropic that the mean is only a rough guide, since Reuss's and Voigt's bounds put the shear modulus between 8.4 and 11.8 GPa."]}, "run_times": {"this_calculation": ["Our DFT code, PBE+D3 relaxation in a fixed cell for the elastic constants, 2 runs (2 atoms, 7×7×7 k-mesh, 1 step): 3 s each on 4 vCPUs (Intel Xeon)."]}}